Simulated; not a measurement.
{"formula": "AgAsO2", "space_group": "C2", "property": "lattice thermal conductivity", "of": {"temperature_K": 600}, "method": {"name": "the phonons' Boltzmann equation with three-phonon, four-phonon and isotope scattering, and wave-like tunnelling between branches, on forces from r²SCAN", "program": "The DFT code, phono3py 4.13 and FourPhonon 1.3, with our own scripts for the force constants", "known_error": "In our tests near 300 K, some in PBEsol, crystals that were too anharmonic for this method or had imaginary modes came out at 0.3 to 4 times the measured value."}, "notes": ["The crystal is taken as perfectly ordered, and any mixing of its elements on one kind of site, as in a solid solution, would usually lower the conductivity, and greatly if their masses differ widely.", "Wavevectors q are in the reciprocal axes of the conventional cell.", "The remaining notes are on the crystal's structure and ground state.", "r²SCAN puts Cu's and Ag's filled d levels too high, so such a compound's gap is typically 0.8 to 1.5 eV too narrow, and can close."], "caution": "Some of these results are doubtful; see the notes after them.", "structure": {"cell": {"a": 9.373, "b": 4.515, "c": 6.743, "beta": 110.75}, "sites": [["Ag", "4c", 0.1142, 0, 0.3272], ["As", "4c", 0.1657, 0.9406, 0.8324], ["O", "4c", 0.2131, 0.5579, 0.9033], ["O", "4c", 0.2255, 0.4964, 0.3197]], "relaxed_in": "r²SCAN", "starting_structure": "a calculated one from the Materials Project"}, "values": {"conductivity_W_per_m_K": null}, "ground_state": {"method": "r²SCAN", "program": "dft", "energy_above_hull_meV_per_atom": 53, "magnetic_order": "none"}, "notes_on_the_results": {"notes": ["The conductivity isn't settled, since at 600 K the calculated widths of its phonons are on average 16.2% of their frequencies, counting none as over 100%, and we trust this perturbation theory only up to 8%. Without four-phonon scattering, whose calculated rates are unsure once they are so high, the mean width would be 10.5%. The fitted force constants give no imaginary phonon.", "The solution itself came to 0.81 W/(m K), as a mean over directions. That and the figures below may be far off, and count as no values. In our tests, crystals that were too anharmonic mostly came out at 0.4 to 0.9 times their measured conductivities, but CuI at 4 times. The force constants were fitted to the forces in 178 randomly displaced supercells, with Born charges found by perturbation theory with r²SCAN.", "By direction, the solution came to 0.71 W/(m K) along a, 0.83 along b and 0.90 along c.", "The heat capacity is 2.33 MJ/(m³ K). In displacements as large as classical thermal motion's, the cubic forces are 26% of the harmonic ones. The strongest bonds set that figure, which says little of a loosely held atom. Over all the modes, most of which carry little heat, the phonons' widths are on average 16.2% of their frequencies, and would be 10.5% without four-phonon scattering. Four-phonon collisions make 33% of the scattering of those that carry the heat.", "Half of the heat is carried by phonons below 32 cm⁻¹, and nine tenths below 613, in a spectrum that reaches 813 and whose widest gap runs from 251 to 298. Half is carried by free paths of over 4.5 nm, in modes that hold 0.85% of the heat capacity. Half is carried by phonons that are faster than 1.8 km/s, and half by those that live longer than 2.6 ps. These medians follow whichever modes still carry the heat, so more scattering can raise them.", "By frequency, in steps of 100 cm⁻¹ from zero, the shares of the heat are 74, 5, 1, 2, 3, 4 and 7%, with 3% above 700. By branch, counted from the lowest at each wavevector, the first 6 carry 30, 24, 15, 2, 2 and 1%, and the other 18 together 27%.", "These are the 8 modes with the largest shares of the heat on this mesh of 1,170 wavevectors, each with its number of equivalent wavevectors, its frequency, speed and lifetime, and their joint share: branch 3 at q = (0, 0, 1/9), ×2, 22 cm⁻¹, 3.6 km/s, 12 ps, 3.0%; branch 1 at q = (1/5, 0, 0), ×2, 9 cm⁻¹, 1.4 km/s, 59 ps, 2.6%; branch 1 at q = (0, 0, 1/9), ×2, 9 cm⁻¹, 2.1 km/s, 33 ps, 2.6%; branch 1 at q = (1/5, 1/13, 0), ×4, 16 cm⁻¹, 2.1 km/s, 14 ps, 2.2%; branch 1 at q = (0, 1/13, 1/9), ×4, 13 cm⁻¹, 1.9 km/s, 16 ps, 2.0%; branch 3 at q = (1/5, 0, −1/9), ×2, 26 cm⁻¹, 3.4 km/s, 7.5 ps, 2.0%; branch 1 at q = (1/5, 0, −1/9), ×2, 16 cm⁻¹, 2.1 km/s, 18 ps, 1.9%; branch 2 at q = (0, 0, 1/9), ×2, 11 cm⁻¹, 1.9 km/s, 26 ps, 1.7%. The modes nearest Γ also stand for the longer waves that the mesh misses, so their shares, and those of the lowest frequencies, depend on the mesh. The four-phonon rates are sampled at random, so the lifetime and share of a mode that is scattered mostly that way can be far off.", "It would be 34% higher without four-phonon scattering, the same with one isotope of each element, and the same by relaxation times, which treat every collision as resisting the flow. Tunnelling between modes gives 41% of it, or 0.34 W/(m K), which is left out of the shares of the heat above. Our own correction for the longest sound waves, which phono3py's mesh samples poorly, gives 8% of the conductivity. In grains of 100 nm, whose walls scatter every phonon, it is 0.75 W/(m K), or 93% as much. That includes 0.34 W/(m K) of tunnelling, which was calculated again with the walls' scattering added to the modes' widths. Of the heat in those grains, tunnelling aside, half is carried below 37 cm⁻¹ and nine tenths below 627, and the lowest three branches carry 63%. With tunnelling, the conductivity within such a grain is 0.63 W/(m K) along a, 0.79 along b and 0.84 along c. Tunnelling isn't calculated again for the mean values without four-phonon scattering and with one isotope of each element, but is held at 0.34 W/(m K).", "By the fitted force constants, the lowest optical mode at Γ is 52 cm⁻¹, with 79% of its kinetic energy on Ag and 15% on As; and the lowest mode of the waves that double the cell, at the zone-boundary point q = (1, 0, 0), is 28 cm⁻¹, moving the atoms mostly along c, with 65% of its kinetic energy on Ag, 21% on As and 14% on O. Under 40 cm⁻¹ the fit can be off by tens of cm⁻¹, and can hide a weak instability. A mode can be low because its atoms are heavy, so these shares needn't show which atom is held most loosely.", "At 600 K its phonons are strongly damped. Heat then also shifts their frequencies, which is left out, and can change the value by a third or more.", "A separate calculation of its harmonic spectrum, by frozen waves, found no imaginary mode at its own wavevectors."]}, "run_times": {"this_property": ["Drawing of randomly displaced supercells: 2 s on 4 vCPUs (AMD EPYC).", "r²SCAN single point, 182 runs: from 4 s (24 atoms, 6 k-points) to 42 s (40 atoms, 6 k-points) on 4 vCPUs, summing to 52 min.", "r²SCAN DFPT permittivity and Born charges with their ground state (8 atoms, 120 k-points, further k-points of its own for the field's response): 18 s on 4 vCPUs (AMD EPYC 9R45).", "phono3py and FourPhonon, phonon Boltzmann transport with three-phonon scattering and randomly sampled four-phonon processes, after a fit of force constants to given forces (8 atoms, 1,170 three-phonon q-points): 6.6 min on 16 vCPUs (AMD EPYC).", "Together these used 5.2 vCPU-hours."]}}